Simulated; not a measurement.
{"property": "core-level binding energies and their shifts (XPS)", "surface": "TiN(111), with a full layer of NH in the places of the next N", "species": "What this step leaves on the surface.", "step": "First ligand exchange, on TiN(111), with a full layer of NH in the places of the next N: Ti(OiPr)₄ binds at N–H and loses OiPr as iPrOH", "equation": "N–H* + Ti(OiPr)₄ → N–Ti(OiPr)₃* + iPrOH", "notation": "A star marks what is bound to the surface. OiPr is isopropoxo.", "molecules": ["Ti(OiPr)₄, tetraisopropoxotitanium (TTIP)", "iPrOH, isopropanol"], "structure_from": "r²SCAN+rVV10 in our DFT code relaxed it, after a search with a learned potential. In that functional the step's energy is -0.93 eV, where a negative one is downhill. That doesn't show that the step occurs, and the product may have lower forms.", "series": ["Core levels after a step on several surfaces: Ti(OiPr)₄ binds at X–H and loses OiPr as iPrOH, changing the surface", "Core levels after a step on TiN(111), with a full layer of NH in the places of the next N: TiL₄ binds at N–H and loses L as HL, changing the ligand L"], "slab": "The slab was cut from the bulk crystal, with 7 atomic layers, of which 4 are Ti. The lowest 3 are held at the bulk's places. A held layer of O covers its back. Here its cell has 49 Ti, 48 N, 15 O, 32 H and 9 C in all, on 0.93 nm², which makes 1.08 of the added species per nm². The full, ordered layer is an idealised ending.", "definition": "A binding energy is the energy that takes one electron out of that atom's core shell, with the other electrons relaxed and the nuclei held, as in the main line of an X-ray photoelectron spectrum (XPS). It counts from the Fermi level. For a shift from a gas, the clean face's work function is added. A shift is this line less the other, so that a positive one is a higher binding energy. Its initial-state part is the change in the depth of the shell's Kohn–Sham level without a hole, and its final-state part is the rest, which is negative where the hole is better screened. Satellites, multiplets and vibrations are left out.", "method": "Plane-wave PAW DFT in VASP 6.6.1, in r²SCAN, RPBE and PBEsol, all on that one structure, with a cutoff of 450 eV, real-space projectors, Gaussian smearing of 0.15 eV, a shifted 3×3 mesh, and the Coulomb kernel cut off across the vacuum. The PAW files are Ti_sv, N_GW, O, H and C. Each energy is the difference of two self-consistent total energies, with and without the hole (ΔSCF). The hole is spherical and has no spin, and the rest of the core is frozen. The runs have no spin. The electron goes to the Fermi level. Our own classical correction, for a charge and its mirror image with the calculated dipole, takes out the repulsion of the hole's periodic images. Charges are Bader's, from critic2, and count the hole's own. They're only a rough guide to a shift, since a hole makes its atom's basin swell, and the border between two atoms of one element moves easily. So a species' gain of Bader electrons overstates what the hole draws from the slab, most of all where its atom is bonded to the surface. A bond here is a distance within about 0.4 Å of the sum of two covalent radii.", "scale": "The calculation gives only differences, so each functional is made to match one measured line of each element, which no shift depends on: Ti 2p3/2 at 453.8 eV from the Fermi level in titanium (as given by the X-Ray Data Booklet); O 1s at 539.9 eV in H2O gas (as given by Ozaki et al., 2016); C 1s at 290.84 eV in CH4 gas (as given by Wang and Chong, 2025); N 1s at 405.52 eV in NH3 gas (as given by Jana and Herbert, 2023).", "known_errors": "Our lab check was on faces of metals, clean and with atoms or small molecules. r²SCAN missed 19 measured shifts of the substrate's own top atoms by 0.07 eV on average, or 20% of their mean size (RPBE by 0.06 eV and PBEsol by 0.06 eV), and by 0.1 at most, and had the right sign in 15 of the 15 of 0.2 eV or more. It missed 34 binding energies by 0.20 eV on average, or 0.05% (RPBE by 0.26 eV and PBEsol by 0.27 eV), and by 0.7 at most. In a change of those from one species or surface to another it missed by 0.29 eV, or 23% of the changes' mean size. That met our own marks. It had no case like this one, with such a species on this sort of substrate, so these values' errors may be larger. A transition metal's own line in a compound is less sure: r²SCAN missed 6 measured shifts of Ti, Cr, Fe and Co between gases by 0.45 eV on average, or 18% (HSE06 by 0.30 eV). The scale of Ti is set in a metallic crystal, and carries over to other materials less well. On such scales r²SCAN's binding energies of gases were off from measurements by -0.1 to +0.1 eV for Sn, -1.2 to -0.3 eV for Ti, -1.1 to -0.3 eV for Cr, +0.3 to +0.4 eV for Fe and +0.2 to +0.9 eV for Co (at most 0.3%), and no other element was tested. A distance between such a line and another element's has that error too, and shifts between like compounds should be surer. On the molecules by which we chose the PAW files, r²SCAN's shifts differed on average from those of all-electron PySCF, whose whole core relaxes, by 0.09 eV for Ti (3%; 3 molecules; 0.10 eV in the final-state part alone), 0.03 eV for O (2%; 8 molecules; 0.05 eV in the final-state part alone), 0.05 eV for C (1%; 10 molecules; 0.03 eV in the final-state part alone) and 0.04 eV for N (1%; 8 molecules; 0.02 eV in the final-state part alone). In tests on Al, Cu or Ru, a line moved by 0.02 eV on average and 0.07 at most with the holes twice as far apart, at the same coverage (6 holes, in PBEsol); by 0.01 eV on average and 0.02 at most with a finer k-mesh (6 holes, in PBEsol); by 0.04 eV on average and 0.14 at most with a cutoff of 600 eV and exact projectors (6 holes, in r²SCAN). At the top of a tall species the holes' distance moved one by 0.11 eV. No thicker slab of a metal was tested. No shift of a surface species from a free molecule was checked against measurements, and such a one also has the error of the face's vacuum level. The lines are for this coverage, and include the field of the species in the other cells. In three PBEsol tests outside metals, a quarter of the coverage moved a line by 0.14 to 0.37 eV, or 14 to 27% of the species' change to the vacuum level. A line also depends on its structure: bonds 0.02 Å shorter moved one molecule's Hf 4f by 0.22 eV.", "substrate": {"about": "Its own lines are of a hole in a supercell of 128 atoms of the bulk crystal, at the slab's calculated lattice. The scales' crystals have lattices of their own, so even a pure metal's line can differ a little from the one that sets its scale.", "binding_energy_eV": {"Ti 2p3/2": {"r²SCAN": 454.73, "RPBE": 454.75, "PBEsol": 454.76}, "N 1s": {"r²SCAN": 397.22, "RPBE": 397.22, "PBEsol": 397.43}}, "clean_face's_work_function_eV": {"r²SCAN": 2.43, "RPBE": 2.39, "PBEsol": 2.54}, "work_function_with_the_species_in_r²SCAN_eV": 2.44}, "lines": [{"line": "Ti 2p3/2", "atom": "Ti1", "which_is": "Ti in C9H21O3Ti, bonded to 3 O, and to N of the surface", "atoms_like_it_with_itself": 1, "bond_lengths_ang": {"O": [1.83, 1.83, 1.83], "surface N": [1.87]}, "height_over_the_clean_face's_outermost_heavy_atom_ang": 1.9, "doubt": "So cases with and without spin compare poorly.", "binding_energy_eV": {"RPBE": 455.98, "PBEsol": 455.94}, "shifts": [{"from": "the substrate's own line", "eV": {"RPBE": 1.23, "PBEsol": 1.18}, "initial-state_part_in_r²SCAN_eV": 0.87, "final-state_part_in_r²SCAN_eV": 0.52}, {"from": "free Ti(OiPr)4's Ti bonded to 4 O", "eV": {"RPBE": -3.63, "PBEsol": -3.5}, "initial-state_part_in_r²SCAN_eV": -0.63, "final-state_part_in_r²SCAN_eV": -3.12}], "in_r²SCAN": {"bader_charge_without_and_with_the_hole_e": [2.16, 1.83], "species'_gain_of_bader_electrons_with_the_hole": 1.15, "correction_for_the_hole's_images_already_included_eV": 0.0}}, {"line": "O 1s", "atom": "O2", "which_is": "O in C9H21O3Ti, bonded to C and Ti", "atoms_like_it_with_itself": 3, "bond_lengths_ang": {"C": [1.41], "Ti": [1.83]}, "hydrogen_bonds": ["accepted from N, 1.99 Å from the H"], "height_over_the_clean_face's_outermost_heavy_atom_ang": 2.6, "doubt": "With a hole in every cell the work function is under 2 eV, so the species probably draws too many electrons. In one such test, putting the holes twice as far apart cut those by 30%, and the line by 0.11 eV.", "binding_energy_eV": {"r²SCAN": 532.06, "RPBE": 531.93, "PBEsol": 532.1}, "shifts": [{"from": "free Ti(OiPr)4's O bonded to C and Ti", "eV": {"r²SCAN": -1.83, "RPBE": -1.85, "PBEsol": -1.79}, "initial-state_part_in_r²SCAN_eV": -0.25, "final-state_part_in_r²SCAN_eV": -1.58}], "in_r²SCAN": {"bader_charge_without_and_with_the_hole_e": [-1.18, -0.72], "species'_gain_of_bader_electrons_with_the_hole": 0.57, "correction_for_the_hole's_images_already_included_eV": -0.08}}, {"line": "C 1s", "atom": "C3", "which_is": "C in C9H21O3Ti, bonded to H, O and 2 C", "atoms_like_it_with_itself": 3, "bond_lengths_ang": {"H": [1.1], "O": [1.41], "C": [1.52, 1.52]}, "height_over_the_clean_face's_outermost_heavy_atom_ang": 3.6, "doubt": "With a hole in every cell the work function is under 2 eV, so the species probably draws too many electrons. In one such test, putting the holes twice as far apart cut those by 30%, and the line by 0.11 eV.", "binding_energy_eV": {"r²SCAN": 287.9, "RPBE": 287.7, "PBEsol": 287.78}, "shifts": [{"from": "free Ti(OiPr)4's C bonded to H, O and 2 C", "eV": {"r²SCAN": -1.42, "RPBE": -1.54, "PBEsol": -1.46}, "initial-state_part_in_r²SCAN_eV": -0.14, "final-state_part_in_r²SCAN_eV": -1.28}], "in_r²SCAN": {"bader_charge_without_and_with_the_hole_e": [0.59, -0.53], "species'_gain_of_bader_electrons_with_the_hole": 0.64, "range_of_the_like_atoms'_initial-state_shifts_from_this_one_eV": [-0.03, 0.02], "correction_for_the_hole's_images_already_included_eV": -0.03}}, {"line": "C 1s", "atom": "C4", "which_is": "C in C9H21O3Ti, bonded to 3 H and C", "atoms_like_it_with_itself": 6, "bond_lengths_ang": {"H": [1.09, 1.09, 1.09], "C": [1.52]}, "height_over_the_clean_face's_outermost_heavy_atom_ang": 3.6, "doubt": "With a hole in every cell the work function is under 2 eV, so the species probably draws too many electrons. In one such test, putting the holes twice as far apart cut those by 30%, and the line by 0.11 eV.", "binding_energy_eV": {"r²SCAN": 286.3, "RPBE": 286.16, "PBEsol": 286.15}, "shifts": [{"from": "free Ti(OiPr)4's C bonded to 3 H and C", "eV": {"r²SCAN": -1.41, "RPBE": -1.55, "PBEsol": -1.47}, "initial-state_part_in_r²SCAN_eV": -0.15, "final-state_part_in_r²SCAN_eV": -1.26}], "in_r²SCAN": {"bader_charge_without_and_with_the_hole_e": [-0.04, -1.12], "species'_gain_of_bader_electrons_with_the_hole": 0.6, "range_of_the_like_atoms'_initial-state_shifts_from_this_one_eV": [-0.04, 0.09], "correction_for_the_hole's_images_already_included_eV": -0.04}}, {"line": "N 1s", "atom": "N5", "which_is": "surface N bonded to 3 Ti, and to Ti of the species", "atoms_like_it_with_itself": 1, "bond_lengths_ang": {"Ti": [2.05, 2.06, 2.06], "species Ti": [1.87]}, "height_over_the_clean_face's_outermost_heavy_atom_ang": 0.1, "doubt": "With a hole in every cell the work function is under 2 eV, so the species probably draws too many electrons. In one such test, putting the holes twice as far apart cut those by 30%, and the line by 0.11 eV.", "binding_energy_eV": {"r²SCAN": 396.26, "RPBE": 396.23, "PBEsol": 396.45}, "shifts": [{"from": "the substrate's own line", "eV": {"r²SCAN": -0.96, "RPBE": -0.99, "PBEsol": -0.98}, "initial-state_part_in_r²SCAN_eV": -1.13, "final-state_part_in_r²SCAN_eV": 0.17}], "in_r²SCAN": {"bader_charge_without_and_with_the_hole_e": [-1.56, -1.34], "correction_for_the_hole's_images_already_included_eV": -0.01}}], "agreement_of_the_functionals": {"shifts_whose_sign_they_agree_on": 6, "shifts_whose_sign_they_disagree_on": 0, "their_mean_span": "0.13 eV, or 7% of the shifts' mean size"}, "clean_face's_top_atoms'_binding_energies_in_r²SCAN_eV": ["N bonded to H and 3 Ti, 0.0 Å deep: 396.56", "Ti bonded to 6 N, 1.1 Å deep: 454.92", "N bonded to 6 Ti, 2.3 Å deep: 397.12", "Ti bonded to 6 N, 3.5 Å deep: 454.71"], "structure": {"about": "In Å, with z along the outward normal. The atoms with lines are numbered, and the rest of the species and the slab's nearest atoms follow.", "cell_ang": [[10.347, 0.0, 0.0], [-5.174, 8.961, 0.0], [0.0, 0.0, 25.0]], "atoms": ["Ti1 0.00 0.00 0.00", "O2 -0.27 1.69 0.66", "C3 0.15 2.52 1.72", "C4 -3.04 -2.41 1.64", "N5 0.04 -0.02 -1.87", "C -2.59 -0.98 1.37", "C -2.50 -0.15 2.64", "O -1.34 -1.02 0.72", "H -3.12 -2.96 0.70", "H -2.31 -2.92 2.28", "H -4.01 -2.43 2.13", "H -3.32 -0.51 0.69", "H -2.18 0.86 2.40", "H -3.47 -0.10 3.14", "H -1.78 -0.60 3.33", "C -0.70 3.79 1.70", "C 1.63 2.82 1.58", "H -0.45 4.45 2.53", "H -0.54 4.33 0.76", "H -1.76 3.53 1.77", "H -0.02 2.00 2.67", "H 1.82 3.32 0.63", "H 2.21 1.90 1.60", "H 1.98 3.47 2.39", "C 3.60 -1.28 1.77", "C 2.08 -1.33 1.79", "C 1.56 -2.75 1.74", "O 1.59 -0.60 0.69", "H 4.02 -1.78 2.65", "H 3.95 -0.24 1.76", "H 3.98 -1.78 0.87", "H 1.72 -0.85 2.72", "H 1.91 -3.34 2.59", "H 0.47 -2.76 1.74", "H 1.91 -3.24 0.82", "H -0.03 2.83 -0.94", "H -2.37 -1.55 -0.95", "H 2.54 -1.39 -0.93", "Ti -1.68 -0.01 -2.99", "Ti 0.90 -1.51 -2.99", "Ti 0.91 1.47 -2.99", "H 2.71 4.48 -0.92", "H 2.65 -4.55 -0.91", "H 0.07 5.97 -0.90", "H -5.16 -0.01 -0.91", "H 0.00 -3.04 -0.90", "H 2.68 1.43 -0.90", "H -2.53 1.56 -0.90", "N 2.64 4.46 -1.93", "N -0.82 1.47 -4.23", "N -0.81 -1.51 -4.23", "N 1.77 -0.02 -4.23", "N -2.55 -1.52 -1.95", "N 0.05 2.98 -1.95", "N 2.64 -1.52 -1.94", "N -2.53 1.48 -1.91", "N 0.03 -3.00 -1.92", "N 2.64 1.47 -1.92", "N 2.63 -4.50 -1.92"]}, "run_times": ["the ground state of a slab in VASP, in PBEsol and then RPBE and then r²SCAN (153 atoms): 2,635 s on 16 vCPUs (AMD EPYC).", "a core hole of a slab in VASP, in PBEsol and then RPBE and then r²SCAN, 5 runs (153 atoms): 2,930 to 6,256 s each on 16 vCPUs (AMD EPYC)."]}